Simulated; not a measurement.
{"formula": "C12H11BrO2", "space_group": "P2_1", "property": "effective masses", "method": {"name": "r²SCAN+rVV10 without spin–orbit coupling or phonons, as the bare bands' conductivity masses, averaged over each edge's carriers at 300 K", "program": "The DFT code and BoltzTraP2 26.3.1"}, "notes": ["A carrier's mass is the harmonic mean over directions.", "The distance to the next band is the least at one k-point, among the states within 0.1 eV of the edge.", "A density-of-states mass gives the effective density of states at 300 K, and can lie under the conductivity mass where a band isn't parabolic.", "Values are capped at 50 mₑ. A heavier mass is only rough, and the interpolation's noise can make it far too light.", "Coordinates of k are in the reciprocal axes of the conventional cell.", "The remaining notes are on the crystal's structure and ground state.", "In a crystal of molecules, the gap in r²SCAN+rVV10 was typically 35 to 45% narrower than by G₀W₀ in our tests."], "caution": "Some of these results are doubtful; see the notes after them.", "values": {"electron_mass_mₑ": 2.4, "electron_masses_by_direction_mₑ": {"along a": 2.1, "along b": 2.3, "along c": 3.1}, "electron_density_of_states_mass_mₑ": 2.1, "effective_density_of_conduction_states_at_300_K_per_cm3": 7.5e+19, "conduction_bottom_at": "zone-boundary point k = (0.5, 0, −0.5)", "distance_to_the_next_conduction_band_eV": 0.02, "hole_mass_mₑ": 5.4, "hole_masses_by_direction_mₑ": {"along b": 2.1, "at 26° from [101]": 14, "at 12° from [10−1]": "over 50"}, "hole_density_of_states_mass_mₑ": 7.2, "effective_density_of_valence_states_at_300_K_per_cm3": 4.8e+20, "valence_top_at": "zone-boundary point k = (0.5, 0, −0.5)", "distance_to_the_next_valence_band_eV": 0.05}, "structure": {"cell": {"a": 5.401, "b": 8.893, "c": 10.921, "beta": 91.05}, "sites": [["C", "2a", 0.0083, 0.0079, 0.105], ["C", "2a", 0.0357, 0.9242, 0.7251], ["C", "2a", 0.0428, 0.4485, 0.7802], ["C", "2a", 0.0901, 0.5658, 0.3112], ["C", "2a", 0.1199, 0.8274, 0.2723], ["C", "2a", 0.1448, 0.616, 0.9486], ["C", "2a", 0.2031, 0.8469, 0.4045], ["C", "2a", 0.2493, 0.5, 0.718], ["C", "2a", 0.2912, 0.5743, 0.3881], ["C", "2a", 0.3504, 0.6637, 0.8852], ["C", "2a", 0.3703, 0.7157, 0.4391], ["C", "2a", 0.4046, 0.6079, 0.77], ["H", "2a", -0.0441, 0.4139, 0.1753], ["H", "2a", 0.0593, 0.3268, 0.3138], ["H", "2a", 0.0414, 0.8439, 0.4639], ["H", "2a", 0.1022, 0.6617, 0.0377], ["H", "2a", 0.1704, 0.97, 0.0565], ["H", "2a", 0.227, 0.9263, 0.6937], ["H", "2a", 0.2903, 0.4553, 0.6282], ["H", "2a", 0.2962, 0.9545, 0.419], ["H", "2a", 0.2838, 0.8143, 0.215], ["H", "2a", 0.3766, 0.4705, 0.4194], ["H", "2a", 0.5619, 0.6495, 0.7203], ["O", "2a", 0.018, 0.1863, 0.7402], ["O", "2a", 0.4505, 0.2303, 0.4902], ["Br", "2a", 0.4397, 0.3122, 0.0434]], "relaxed_in": "r²SCAN+rVV10", "starting_structure": "a measured one from the Crystallography Open Database"}, "ground_state": {"method": "r²SCAN+rVV10", "program": "dft", "energy_above_hull_meV_per_atom": 212, "magnetic_order": "none"}, "notes_on_the_results": {"notes": ["Holes, whose edge lies at the zone-boundary point k = (0.5, 0, −0.5): 2.07 mₑ along b, 14.4 at 26° from [101] and 150 at 12° from [10−1], with a harmonic mean of 5.36. Their density-of-states mass, with all bands and valleys, is 7.19 mₑ. At the edge's own wavevector, the next band lies 0.24 eV lower. Among the states within 0.1 eV of the edge, that vertical distance falls to about 0.05 eV.", "HSE06 puts the valence top at zone-boundary point k = (0.5, 0, 0), so the holes' masses may differ from these.", "The remaining notes are on the crystal's structure and ground state.", "Its volume ends 8% smaller than in the measured structure from which it began. The calculation leaves out thermal and zero-point expansion."], "on_the_method": {"known_error": "We have no test on crystals of molecules or on bands as narrow as its holes', whose masses depend strongly on the functional, and whose real carriers often hop as small polarons."}}, "run_times": {"this_property": ["r²SCAN+rVV10 single point with band energies, 5 runs (52 atoms, 24 k-points): from 19 s (bands at 36 k-points) to 81 s (bands at 320 k-points) on 16 vCPUs (AMD EPYC), summing to 4.4 min.", "BoltzTraP2, band interpolation and Boltzmann transport (52 atoms, 7 bands, 482 irreducible k-points): 3 s on 4 vCPUs (Intel Xeon).", "Together these used 70 vCPU-minutes."]}}